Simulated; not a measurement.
{"formula": "KGaSiO4", "space_group": "P31c", "property": "orbital make-up of the electronic states", "method": {"name": "r²SCAN, with Löwdin's projections of the states", "program": "our DFT code", "known_error": "In our tests on 61 crystals, our DFT code and VASP agreed within 0.05 eV on a centre and 1 point on a share nine times in ten, but another choice of orbitals often changes a share by 10 to 60% of itself, and typically moves a centre by 0.1 eV, or by 0.3 for an early metal's d and 0.7 for a metal's p."}, "notes": ["Our DFT code projects the states on free atoms' orbitals, made orthogonal by Löwdin's method, and our own script averages over energy, so counts and shares are approximate.", "A shell's centre is the mean energy of the middle 80% of its filled states, over all its element's atoms, and its marks are the means around their 10% and 90% points. Its count includes its share of the bonds, so a formally empty shell has one too.", "What a shell has below the lowest energy that is counted, as in the 2s bands of N, O and F, is left out, so its count can be short.", "Energies are from the valence-band top, and states are counted down to −12 eV, or −17 for K 3p and Ga 4s. A shell may have gaps between its marks, so its centre is a mean and needn't be a level. Weight in a distant band can pull a mark far out, and the centre too.", "The shares of the highest filled and the lowest empty state are means over any states that are degenerate with them. Those within 0.3 eV can differ, since a flatter band nearby can outweigh that state.", "The remaining notes are on the crystal's structure and ground state.", "The gap in r²SCAN is typically 20 to 30% too narrow, by our tests."], "caution": "Some of these results are doubtful; see the notes after them.", "structure": {"cell": {"a": 5.176, "c": 8.915}, "sites": [["K", "2a", 0, 0, 0], ["Ga", "2b", "1/3", "2/3", 0.1943], ["Si", "2b", "1/3", "2/3", 0.8092], ["O", "2b", "1/3", "2/3", 0.9903], ["O", "6c", 0.0256, 0.3794, 0.7509]], "relaxed_in": "r²SCAN", "starting_structure": "a calculated one, made by putting other elements into a structure from the Materials Project or the Crystallography Open Database and relaxing it with the learned potential PET-OMat"}, "values": {"filled_shells": {"K 3p": {"electrons_per_atom": 6.0, "centre_eV": -11.17, "lower_mark_eV": -11.2, "upper_mark_eV": -11.1}, "Ga 4s": {"electrons_per_atom": 0.5, "centre_eV": -6.37, "lower_mark_eV": -7.4, "upper_mark_eV": -3.7}, "Ga 4p": {"electrons_per_atom": 0.8, "centre_eV": -3.67, "lower_mark_eV": -5.6, "upper_mark_eV": -1.5}, "Si 3p": {"electrons_per_atom": 0.9, "centre_eV": -3.6, "lower_mark_eV": -5.5, "upper_mark_eV": -1.8}, "O 2p": {"electrons_per_atom": 5.1, "centre_eV": -2.1, "lower_mark_eV": -5.4, "upper_mark_eV": -0.3}}, "shares_within_0.3_eV_of_the_valence_band_top_percent": {"O 2p": 98, "the rest": 2}, "shares_within_0.3_eV_of_the_conduction_band_bottom_percent": {"Ga 4s": 12, "O 2p": 6, "Ga 4p": 1, "the rest": 81}, "shares_of_the_highest_filled_state_percent": {"O 2p": 99, "the rest": 1}, "shares_of_the_lowest_empty_state_percent": {"Ga 4s": 11, "O 2p": 4, "the rest": 85}}, "ground_state": {"method": "r²SCAN", "program": "our DFT code", "energy_above_hull_meV_per_atom": 0, "magnetic_order": "none"}, "notes_on_the_results": {"notes": ["The highest energy at which K 3p holds most of the states is −11.09 eV, and the next band begins 3.25 eV above that.", "The rest of the states lies in shells that aren't named, such as most elements' outer s, or in no orbital, as between the atoms. At the conduction-band bottom it is so large that the named shells are a poor description. Most metals' empty p shells aren't projected on, so their neighbours' counts and shares take in part of that weight."]}, "run_times": {"this_property": ["Our DFT code, r²SCAN single point with density of states (14 atoms, 108 k-points, 1,183-point k-mesh for the density of states): 25 s on 16 vCPUs (Intel Xeon)."]}}